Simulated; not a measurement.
{"formula": "C6H12Ga4O18P6", "space_group": "P-1", "property": "effective masses", "method": {"name": "r²SCAN+rVV10 without spin–orbit coupling or phonons, as the bare bands' conductivity masses, averaged over each edge's carriers at 300 K", "program": "The DFT code and BoltzTraP2 26.3.1", "known_error": "We have no test on bands as narrow as its holes', whose masses depend strongly on the functional, and whose real carriers often hop as small polarons, while in our tests the electrons' masses of 12 semiconductors were 8% off HSE06's."}, "notes": ["A carrier's mass is the harmonic mean over directions.", "The distance to the next band is the least at one k-point, among the states within 0.1 eV of the edge.", "A density-of-states mass gives the effective density of states at 300 K, and can lie under the conductivity mass where a band isn't parabolic.", "Coordinates of k are in the reciprocal axes of the conventional cell.", "The remaining notes are on the crystal's structure and ground state.", "The gap in r²SCAN+rVV10 is typically 20 to 30% too narrow, by our tests."], "caution": "Some of these results are doubtful; see the notes after them.", "structure": {"cell": {"a": 5.083, "b": 7.991, "c": 12.293, "alpha": 91.52, "beta": 100.61, "gamma": 90.55}, "sites": [["Ga", "2i", 0.0051, 0.1147, 0.2389], ["Ga", "2i", 0.4569, 0.4408, 0.6901], ["H", "2i", -0.0298, 0.3863, 0.9596], ["H", "2i", 0.0589, 0.8334, 0.042], ["H", "2i", 0.2386, 0.8944, 0.4882], ["H", "2i", 0.4318, 0.1421, 0.9466], ["H", "2i", 0.4148, 0.9839, 0.6131], ["H", "2i", 0.4642, 0.3608, 0.9487], ["C", "2i", 0.0534, 0.2709, 0.9318], ["C", "2i", 0.3535, 0.2578, 0.9775], ["C", "2i", 0.4382, 0.934, 0.5316], ["P", "2i", 0.004, 0.7331, 0.2169], ["P", "2i", 0.3646, 0.2512, 0.4494], ["P", "2i", 0.4416, 0.2592, 0.1256], ["O", "2i", 0.0889, 0.2062, 0.3764], ["O", "2i", 0.1111, 0.0997, 0.7483], ["O", "2i", 0.1454, 0.4156, 0.7475], ["O", "2i", 0.2567, 0.7761, 0.8517], ["O", "2i", 0.2904, 0.1106, 0.1662], ["O", "2i", 0.3029, 0.7296, 0.2642], ["O", "2i", 0.3046, 0.3153, 0.5587], ["O", "2i", 0.3725, 0.4268, 0.1726], ["O", "2i", 0.475, 0.6308, 0.6097]], "relaxed_in": "r²SCAN+rVV10", "starting_structure": "a measured one from the Crystallography Open Database"}, "values": {"electron_mass_mₑ": 0.82, "electron_masses_by_direction_mₑ": {"at 27° from [011]": 0.65, "at 29° from a": 0.8, "at 18° from [1−11]": 1.1}, "electron_density_of_states_mass_mₑ": 0.83, "effective_density_of_conduction_states_at_300_K_per_cm3": 1.9e+19, "conduction_bottom_at": "Γ", "distance_to_the_next_conduction_band_eV": 0.41, "hole_mass_mₑ": 9.2, "hole_masses_by_direction_mₑ": {"at 20° from [111]": 5.9, "at 6° from [01−1]": 9.2, "at 30° from a": 20}, "hole_density_of_states_mass_mₑ": 7.0, "effective_density_of_valence_states_at_300_K_per_cm3": 4.6e+20, "valence_top_at": "zone-boundary point k = (0.5, 0, −0.5)", "distance_to_the_next_valence_band_eV": 0.01}, "ground_state": {"method": "r²SCAN+rVV10", "program": "dft", "energy_above_hull_meV_per_atom": 9, "magnetic_order": "none"}, "notes_on_the_results": {"notes": ["HSE06 puts the valence top at zone-boundary point k = (0, 0.5, −0.5), so the holes' masses may differ from these."]}, "run_times": {"this_property": ["r²SCAN+rVV10 single point with band energies, 5 runs (46 atoms, 24 k-points): from 40 s (bands at 302 k-points) to 49 s (bands at 320 k-points) on 16 vCPUs, summing to 3.7 min.", "BoltzTraP2, band interpolation and Boltzmann transport (46 atoms, 7 bands, 586 irreducible k-points): 5 s on 4 vCPUs (AMD EPYC).", "Together these used 59 vCPU-minutes."]}}